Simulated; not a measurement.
{"formula": "HoRhGe2", "space_group": "Immm", "property": "orbital make-up of the electronic states", "method": {"name": "r²SCAN, with Löwdin's projections of the states", "program": "our DFT code", "known_error": "In our tests on 61 crystals, our DFT code and VASP agreed within 0.05 eV on a centre and 1 point on a share nine times in ten, but another choice of orbitals often changes a share by 10 to 60% of itself, and typically moves a centre by 0.1 eV, or by 0.3 for an early metal's d and 0.7 for a metal's p."}, "notes": ["Our DFT code projects the states on free atoms' orbitals, made orthogonal by Löwdin's method, and our own script averages over energy, so counts and shares are approximate.", "A shell's centre is the mean energy of the middle 80% of its filled states, over all its element's atoms, and its marks are the means around their 10% and 90% points. Its count includes its share of the bonds, so a formally empty shell has one too.", "Energies are from the Fermi level, and states are counted down to −12 eV, or −17 for Ho 5d, Ge 4s and Ge 4p. A shell may have gaps between its marks, so its centre is a mean and needn't be a level. Weight in a distant band can pull a mark far out, and the centre too.", "Densities of states are of both spins, and are converged to about 5%, except beside narrow peaks and in dips. Those at the Fermi level are averaged over about 0.1 eV, so beside a steep edge they take in its tail.", "The rest of the states lies in shells that aren't named, such as most elements' outer s, or in no orbital, as between the atoms. Most metals' empty p shells aren't projected on, so their neighbours' counts and shares take in part of that weight.", "The d shell of Ho is wide enough to take in part of the neighbours' states, so its weight in the filled states and at the Fermi level can be too high.", "The remaining notes are on the crystal's structure and ground state.", "Ho is calculated as trivalent, with its 4f electrons held in the core, so their moment and levels are left out. Its PAW file is pslibrary's, regenerated with an added f projector that was set by agreement with VASP."], "structure": {"cell": {"a": 4.248, "b": 8.832, "c": 15.838}, "sites": [["Ho", "4g", 0, 0.2352, 0], ["Ho", "4i", 0, 0, 0.2059], ["Rh", "8l", 0, 0.2483, 0.3538], ["Ge", "4i", 0, 0, 0.4215], ["Ge", "4j", 0.5, 0, 0.0774], ["Ge", "8l", 0, 0.3467, 0.1985]], "relaxed_in": "r²SCAN", "starting_structure": "a calculated one from the Open Quantum Materials Database"}, "values": {"filled_shells": {"Ho 5d": {"electrons_per_atom": 2.1, "centre_eV": -2.8, "lower_mark_eV": -8.5, "upper_mark_eV": -0.5}, "Rh 4d": {"electrons_per_atom": 8.4, "centre_eV": -2.99, "lower_mark_eV": -5.0, "upper_mark_eV": -1.3}, "Ge 4s": {"electrons_per_atom": 1.4, "centre_eV": -8.93, "lower_mark_eV": -10.9, "upper_mark_eV": -4.1}, "Ge 4p": {"electrons_per_atom": 2.8, "centre_eV": -3.27, "lower_mark_eV": -6.8, "upper_mark_eV": -0.8}}, "states_at_the_fermi_level_per_eV_per_atom": 0.24, "mean_states_per_eV_per_atom_in_ranges_from_the_fermi_level": {"−1.5 to 0 eV": 0.55, "−0.3 to 0 eV": 0.29, "0 to 0.3 eV": 0.29, "0 to 1.5 eV": 0.29}, "shares_at_the_fermi_level_percent": {"Ge 4p": 33, "Ho 5d": 32, "Rh 4d": 26, "Ge 4s": 4, "the rest": 5}, "states_at_the_fermi_level_per_eV_per_atom_of_its_element": {"Ho 5d": 0.31, "Rh 4d": 0.25, "Ge 4s": 0.021, "Ge 4p": 0.16}}, "ground_state": {"method": "r²SCAN", "program": "our DFT code", "energy_above_hull_meV_per_atom": 0, "magnetic_order_without_4f_moments": "none"}, "notes_on_the_results": {"notes": ["Within 1.5 eV of the Fermi level the density of states, per eV and atom and averaged over about 0.1 eV, is highest (0.74) at −0.75 eV. Within 1.5 eV of the Fermi level it is lowest (0.24) at +1.25 eV."]}, "run_times": {"this_property": ["Our DFT code, r²SCAN single point with density of states (16 atoms, 9×9×9 k-mesh, 16×16×16 k-mesh for the density of states): 2.7 min on 16 vCPUs (AMD EPYC)."]}}